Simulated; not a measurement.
{"formula": "CdAlSbS", "space_group": "R3m", "property": "point defect", "of": {"defect": "S vacancy"}, "method": {"name": "DD-RSH-CAM supercell at one k-point, with the atoms held where r²SCAN+rVV10 left them after a search in PBEsol, and corrected for its size", "program": "Our DFT code for the hybrid's energies, with VASP 6.6.1 for the search and the defect's orbitals, our DFT code for the band gap and the permittivities, and pydefect 0.10.1 for the correction", "known_error": "Seven anion vacancies' levels were 0.2 eV from measured ones on average. Those checks against measurement, and any on this hybrid's levels in the notes, took its energies from VASP, and weren't repeated with our DFT code's, which are used here."}, "notes": ["Charges from +2 to −2 were calculated, in a supercell of 48 atoms whose images lie 11.2 Å apart. There, at one mean-value k-point, away from Γ, VASP relaxed 13 defect structures with PBEsol, and then, with r²SCAN+rVV10, the best at each charge that the defect held. A relaxation stops, often at its first step in the second functional, once it is predicted to gain under 4 meV more in the first or 8 meV in the second, and that gain is counted. One that runs out of steps may have up to 50 meV left. The size correction (after Kumagai and Oba) uses a static permittivity of 10.4 to 10.7 by axis.", "The remaining notes are on the crystal's structure and ground state.", "Without spin–orbit coupling, a narrow gap in r²SCAN+rVV10 of a compound of Sb, Te, Hg or Tl can be too wide as well as too narrow.", "With spin–orbit coupling a gap in r²SCAN+rVV10 is usually too narrow, so it needn't be nearer the real one than the gap without."], "caution": "Some of these results are doubtful; see the notes after them.", "values": {"host_band_gap_eV": 1.25, "stable_charges": [2, 0], "transition_levels": [{"charges": "+2/0", "above_valence_band_eV": 0.24, "below_conduction_band_eV": 1.02}]}, "structure": {"cell": {"a": 4.267, "c": 20.548}, "sites": [["Cd", "3a", 0, 0, 0], ["Al", "3a", 0, 0, 0.4883], ["Sb", "3a", 0, 0, 0.8657], ["S", "3a", 0, 0, 0.3769]], "relaxed_in": "r²SCAN+rVV10", "starting_structure": "a calculated one, made by putting other elements into a structure from the Materials Project or the Crystallography Open Database and relaxing it with the learned potential PET-OMat"}, "ground_state": {"method": "r²SCAN+rVV10", "program": "our DFT code", "energy_above_hull_meV_per_atom": 36, "magnetic_order": "none"}, "notes_on_the_results": {"notes": ["VASP then ran DD-RSH-CAM on five of the defect's structures and on the perfect cell, with the atoms held. Those are the states that were stable in r²SCAN or might become so, and the hybrid hasn't tested any other charge. The valence-band top is the perfect cell's highest level, moved by r²SCAN's step from its k-point to the true top, and the gap of 1.3 eV is DD-RSH-CAM's by our DFT code. These values leave out spin–orbit coupling, which narrows the ground state's gap by 0.20 eV. DD-RSH-CAM's share of exact exchange falls from 100% at short range to 13% at long range, which is the inverse of the crystal's electronic permittivity, and is half way between at 0.4 Å. Our DFT code then ran each of VASP's DD-RSH-CAM supercells again, with its own PAW files, starting from VASP's spins, and sought no other spin. The hybrid's energies and forces, the potentials for its size corrections and the perfect cell's levels are all our DFT code's. VASP's runs give only the shapes and heights of the defect's orbitals, which decide whether a state counts, and the atoms' shares of the spin.", "As the Fermi level rises through the gap, the defect's charge goes from +2 to 0. (+2/0) lies 0.24 eV above the valence-band top and 1.02 eV below the conduction-band bottom. It takes more than one electron at once (negative U), and there the charge +1 lies 0.30 eV higher. No negative state was found to be stable in the gap (though the crossing (0/−1) lies only 0.05 eV inside the conduction band).", "Counting from the valence-band top, the study from r²SCAN+rVV10's energies, in HSE06's gap of 1.0 eV, has (0/−1) at 1.01 eV. That puts (0/−1) 0.03 eV below HSE06's conduction-band bottom.", "At a charge of +2, its nearest Al (at first 2.29 Å away) moves about 0.55 Å outwards, and its 3 nearest Cd (at first 2.62 Å away) move about 0.65 Å outwards. At a charge of 0, its nearest Al (at first 2.29 Å away) moves about 0.4 Å inwards, and its 3 nearest Cd (at first 2.62 Å away) move by up to 0.4 Å outwards and 0.8 Å inwards.", "That near the valence-band top, and at so high a charge, (+2/0) may not lie in the gap at all, given the error of the correction for the cell's size."]}, "run_times": {"this_property": ["Our DFT code, r²SCAN DFPT permittivity and Born charges with their ground state (4 atoms, 392 k-points, further k-points of its own for the field's response): 1.9 min on 4 vCPUs (Intel Xeon 6975P-C).", "Our DFT code, RPA@r²SCAN dielectric matrix at one q-point with its ground state (4 atoms, 4 k-points, 969 empty bands, 150 eV screening cutoff): 6 s on 16 vCPUs (AMD EPYC).", "Our DFT code, DD-RSH-CAM single point (4 atoms, 196 k-points): 35 s on 16 vCPUs (AMD EPYC).", "Our DFT code, DD-RSH-CAM's screened stand-in single point with band energies (4 atoms, 196 k-points, bands at 1 k-point): 48 s on 16 vCPUs (AMD EPYC).", "Our DFT code, r²SCAN single point, 2 runs (4 atoms): 5 s (108 k-points) and 8 s (392 k-points) on 4 vCPUs.", "Our DFT code, r²SCAN single point with band energies, 4 runs (4 atoms, 242 k-points): from 4 s (bands at 12 k-points) to 12 s (bands at 150 k-points) on 4 vCPUs, summing to 28 s.", "Our DFT code, HSE06 single point with band energies (4 atoms, 196 k-points, bands at 1 k-point): 20 s on 16 vCPUs (AMD EPYC 9R45).", "Our DFT code, r²SCAN single point with band energies (4 atoms, 196 k-points, bands at 4 k-points): 3 s on 4 vCPUs (Intel Xeon 6975P-C).", "Our DFT code, r²SCAN DFPT Γ-point phonons, permittivity and Born charges with their ground state (4 atoms, 392 k-points, further k-points of its own for the field's response): 3.9 min on 4 vCPUs (Intel Xeon Platinum 8259CL).", "pydefect, finite-size charge corrections, 22 runs: 2 to 3 s each on 4 vCPUs, summing to 54 s.", "Our DFT code, DD-RSH-CAM single point of a supercell, 6 runs (1 k-point): from 1.8 min (48 atoms) to 11 min (47 atoms, spin-polarised) on 4 vCPUs (Intel Xeon), summing to 27 min.", "Its runs, timed or not, include those on the perfect crystal, and the semilocal search for the defect's structures."]}}